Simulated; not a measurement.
{"formula": "NaCuO2", "space_group": "C2/m", "property": "band gap under pressure", "method": {"name": "r²SCAN, from cells of slightly less and more volume with the shape and atoms relaxed, at 0 K", "program": "dft", "known_error": "In our tests of r²SCAN on nine mostly stiff crystals without moments, the gap's dE/d ln V was on average 1.0 eV from the measured one and its dE/dP 7 meV per GPa, though a soft crystal's error per GPa can be many times that."}, "notes": ["The remaining notes are on the crystal's structure and ground state.", "In our tests on oxides and fluorides of Cu or Ag that is beyond divalent, the gap in r²SCAN was typically 45 to 65% narrower than HSE06's, which may itself be too wide."], "caution": "Some of these results are doubtful; see the notes after them.", "structure": {"cell": {"a": 6.387, "b": 2.729, "c": 6.167, "beta": 122.13}, "sites": [["Na", "2a", 0, 0, 0], ["Cu", "2d", 0, 0.5, 0.5], ["O", "4i", 0.1589, 0, 0.727]], "relaxed_in": "r²SCAN", "starting_structure": "a measured one from the Crystallography Open Database"}, "values": {"gap_slope_with_pressure_meV_per_GPa": -5.7, "gap_slope_with_log_volume_eV": 0.32, "least_direct_gap_slope_with_log_volume_eV": -0.24, "hydrostatic_bulk_modulus_GPa": 55.2}, "ground_state": {"method": "r²SCAN", "program": "dft", "energy_above_hull_meV_per_atom": 0, "band_gap_eV": 0.86, "magnetic_order": "none"}, "notes_on_the_results": {"notes": ["With 2% less and more volume (steps of 0.02 in ln V), and the shape and atoms relaxed, the pressure changes by +1.14 and −1.07 GPa, which is a bulk modulus of 55.2 GPa. Each 1% of volume changes a by 0.65%, b by 0.08% and c by 0.68%, and the angles too.", "The r²SCAN gap changes by −7 meV when squeezed and by +6 meV when stretched, so dE/d ln V is 0.32 eV and dE/dP is −5.7 meV per GPa.", "The least direct gap changes by +6 meV when squeezed and by −4 meV when stretched, so its dE/d ln V is −0.24 eV and its dE/dP is 4.4 meV per GPa.", "A slope of under 1 eV in the volume is within the method's error, so even its sign is unsure."]}, "run_times": {"this_property": ["r²SCAN relaxation in a fixed cell, 7 runs (4 atoms, 882 k-points): from 4 s (1 step) to 14 s (4 steps) on 16 vCPUs, summing to 52 s.", "r²SCAN single point with band energies, 3 runs (4 atoms, 480 k-points): from 9 s (bands at 159 k-points) to 10 s (bands at 145 k-points) on 4 vCPUs (AMD EPYC), summing to 29 s.", "Together these used 16 vCPU-minutes."]}}